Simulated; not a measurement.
{"formula": "MgPt2O6", "space_group": "P-31m", "property": "orbital make-up of the electronic states", "method": {"name": "r²SCAN, with Löwdin's projections of the states", "program": "our DFT code", "known_error": "In our tests on 61 crystals, our DFT code and VASP agreed within 0.05 eV on a centre and 1 point on a share nine times in ten, but another choice of orbitals often changes a share by 10 to 60% of itself, and typically moves a centre by 0.1 eV, or by 0.3 for an early metal's d and 0.7 for a metal's p."}, "notes": ["Our DFT code projects the states on free atoms' orbitals, made orthogonal by Löwdin's method, and our own script averages over energy, so counts and shares are approximate.", "A shell's centre is the mean energy of the middle 80% of its filled states, over all its element's atoms, and its marks are the means around their 10% and 90% points. Its count includes its share of the bonds, so a formally empty shell has one too.", "What a shell has below the lowest energy that is counted, as in the 2s bands of N, O and F, is left out, so its count can be short.", "Energies are from the Fermi level, and states are counted down to −12 eV. A shell may have gaps between its marks, so its centre is a mean and needn't be a level. Weight in a distant band can pull a mark far out, and the centre too.", "Densities of states are of both spins, and are converged to about 5%, except beside narrow peaks and in dips. Those at the Fermi level are averaged over about 0.1 eV, so beside a steep edge they take in its tail.", "The rest of the states lies in shells that aren't named, such as most elements' outer s, or in no orbital, as between the atoms. Most metals' empty p shells aren't projected on, so their neighbours' counts and shares take in part of that weight.", "These states are calculated without spin–orbit coupling, which would split Pt 5d.", "The remaining notes are on the crystal's structure and ground state.", "Without a U, r²SCAN can turn an insulating oxide or halide with moments into a metal.", "r²SCAN can give a metal moments that are too large, or that the real one lacks, and can choose the wrong order."], "caution": "The crystal's structure or ground state is in some doubt; see the notes after the results.", "structure": {"cell": {"a": 5.145, "c": 4.316}, "sites": [["Mg", "1a", 0, 0, 0], ["Pt", "2d", "1/3", "2/3", 0.5], ["O", "6k", 0.3473, 0, 0.2578]], "relaxed_in": "r²SCAN", "starting_structure": "a calculated one from the Alexandria database"}, "values": {"filled_shells": {"Pt 5d": {"electrons_per_atom": 7.4, "centre_eV": -4.47, "lower_mark_eV": -7.3, "upper_mark_eV": -0.7}, "O 2p": {"electrons_per_atom": 4.9, "centre_eV": -3.71, "lower_mark_eV": -7.0, "upper_mark_eV": -0.8}}, "states_at_the_fermi_level_per_eV_per_atom": 0.26, "mean_states_per_eV_per_atom_in_ranges_from_the_fermi_level": {"−1.5 to 0 eV": 0.65, "−0.3 to 0 eV": 0.38, "0 to 0.3 eV": 0.4, "0 to 1.5 eV": 0.15}, "shares_at_the_fermi_level_percent": {"O 2p": 68, "Pt 5d": 29, "the rest": 3}, "states_at_the_fermi_level_per_eV_per_atom_of_its_element": {"Pt 5d": 0.34, "O 2p": 0.26}}, "ground_state": {"method": "r²SCAN", "program": "our DFT code", "energy_above_hull_meV_per_atom": 91, "magnetic_order": "ferromagnetic"}, "notes_on_the_results": {"notes": ["Within 1.5 eV of the Fermi level the density of states, per eV and atom and averaged over about 0.1 eV, is highest (0.96) at −0.45 eV. It stays above half of that from −1.63 to −0.23 eV, which reaches beyond those 1.5 eV. Within 1.5 eV of the Fermi level it is lowest (0.000) at +1.30 eV.", "The remaining notes are on the crystal's structure and ground state.", "The Pt ions lie on a symmetry axis and, by a rough count from the net moment, may have their d level partly filled, and no run started from a Jahn–Teller distortion that alternates from ion to ion. So r²SCAN could have missed a gap that needs such a distortion, or an order of the orbitals or charges.", "Spin–orbit coupling takes the ground state's density of states at the Fermi level from 0.26 to 0.38 per eV per atom."]}, "run_times": {"this_property": ["Our DFT code, r²SCAN single point with density of states (9 atoms, 8×8×8 k-mesh, 15×15×15 k-mesh for the density of states, spin-polarised): 26 s on 16 vCPUs (AMD EPYC)."]}}